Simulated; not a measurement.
{"material": "amorphous La₆₀Al₃₃Sc₇ oxynitride with 43% N", "family": "amorphous high-κ oxides", "design": {"base": "La", "second": "Sc", "second_percent": 7, "third": "Al", "third_percent": 33, "fourth": null, "fourth_percent": 0, "nitrogen": 43}, "nominal_atomic_percent": {"Al": 14.77, "La": 26.85, "N": 23.76, "O": 31.49, "Sc": 3.13}, "method": "The learned potential PET-MAD-S 1.6 cooled 6 melts of about 100 atoms (starting temperature 3700 to 4200 K) at 81 to 93 K/ps, with its pressure corrected to DFT's, to 45% of their starting temperature, and then to 300 K in a few ps. r²SCAN+rVV10 then relaxed each glass's atoms and volume at 0 K. Springs kept the hot anions from pairing. So fast a quench leaves more disorder than a real glass has, and the composition may really crystallise or unmix. VASP then calculated the cells in r²SCAN+rVV10 at one k-point, without spin. A cell counts as relaxed if no force is over 0.15 eV/Å. A learned potential proposes how the ions follow a strain or a field, and directions in which it slides are pinned. That can leave one cell's modulus a fifth too high. The moduli are Voigt's averages, an upper bound. Neighbours are counted within 1.32 times the cation's usual distance to its three nearest anions, and their means are over the cations. The mean bond length averages each kind of bond's median. The formation energy is from the elements' crystals and molecules, whose runs had their own cutoff and k-meshes, with no correction. The electrons' responses are plain r²SCAN's. The spectrum is of independent electrons on a finer mesh, with the empty bands raised by HSE06's shift. Tauc's line is fitted where α is 30,000 to 200,000 per cm, and no gap is given where it ends well below the cells' lowest transitions. The index is at 633 nm, from ε∞ in a finite field, with that spectrum's dispersion.", "check_against_measurements": {"summary": "Against measurements on dense films and bulk glasses of oxides and oxynitrides, this method's mean error, and its root-mean-square error in a change, were: density 1% low and 5% (45 cases); Young's modulus 18% low and 21% (29 cases); index 1% high and 3% (34 cases); dielectric constant κ 3% low and 37% (76 cases); Tauc gap 13% low and 23% (31 cases, and 1 with no value). Over amorphous materials of all sorts, they were 1% high and 2% for 50 bond lengths, and 1% high and 13% for 53 coordination numbers. No formation energy or thermal conductivity was compared.", "properties": {"density": {"bar": "met", "least_change_taken_as_resolved": "12%"}, "Young's modulus": {"bar": "missed, with an error in a change of 21% (23% among films), against a bar of 11% and 64% for predicting no change", "least_change_taken_as_resolved": "26%"}, "refractive index": {"bar": "missed, with an error in a change of 4.1% among films, against a bar of 3.5% and 19% for predicting no change", "least_change_taken_as_resolved": "7%"}, "dielectric constant κ": {"bar": "missed, with an error in a change of 37% (45% among films), against a bar of 15% and 90% for predicting no change", "least_change_taken_as_resolved": "57%"}, "Tauc gap": {"bar": "missed, with an error in a change of 23%, against a bar of 9% and 39% for predicting no change", "least_change_taken_as_resolved": "26%"}, "mean bond length": {"bar": "missed, with an error in a change of 2.7% among films, against a bar of 2% and 22% for predicting no change", "least_change_taken_as_resolved": "4%"}, "mean coordination number": {"bar": "missed, with an error in a change of 13% (15% among films), against a bar of 10% and 69% for predicting no change", "least_change_taken_as_resolved": "17%"}}}, "known_limit": "In the comparison with measurements, five of nine films with much La or Zr had a calculated κ of 1.6 to 1.8 times the measured one, though two of LaLuO₃ had a third too little. So a rise in κ that comes from adding either may not be real.", "density_g_per_cm3": {"mean": 5.392, "standard_error": 0.031, "cells": 6}, "youngs_modulus_gpa": {"mean": 93.496, "standard_error": 3.871, "cells": 6}, "refractive_index": {"mean": 2.264, "standard_error": 0.006, "cells": 4}, "static_dielectric_constant": {"mean": 24.252, "standard_error": 1.715, "cells": 4}, "tauc_gap_ev": {"mean": 3.122, "standard_error": 0.114, "cells": 4}, "mean_coordination": {"mean": 5.362, "standard_error": 0.039, "cells": 6}, "mean_bond_length_angstrom": {"mean": 2.322, "standard_error": 0.006, "cells": 6}, "formation_energy_ev_per_atom": {"mean": -2.599, "standard_error": 0.012, "cells": 6}, "reuss_lower_bound_on_youngs_modulus_gpa": 83.764, "neighbours": {"Al": {"N": {"number": 2.523, "median_distance_angstrom": 1.872}, "O": {"number": 1.466, "median_distance_angstrom": 1.796}}, "La": {"N": {"number": 2.391, "median_distance_angstrom": 2.552}, "O": {"number": 3.783, "median_distance_angstrom": 2.484}}, "N": {"Al": {"number": 1.563, "median_distance_angstrom": 1.872}, "La": {"number": 2.711, "median_distance_angstrom": 2.552}, "Sc": {"number": 0.282, "median_distance_angstrom": 2.117}}, "O": {"Al": {"number": 0.683, "median_distance_angstrom": 1.796}, "La": {"number": 3.222, "median_distance_angstrom": 2.484}, "Sc": {"number": 0.275, "median_distance_angstrom": 2.115}}, "Sc": {"N": {"number": 2.105, "median_distance_angstrom": 2.117}, "O": {"number": 2.737, "median_distance_angstrom": 2.115}}}, "spectrum": {"note": "Near and below the gap it includes the defect states that so fast a quench leaves.", "photon_energy_ev": [2.1, 2.6, 3.1, 3.6, 4.1, 4.6, 5.1, 5.6, 6.1], "epsilon_2": [0.0, 0.0, 0.029, 0.366, 1.123, 2.116, 3.377, 4.268, 4.576]}, "notes_on_the_results": {"remarks": ["HSE06's highest filled and lowest empty levels at Γ, which may be a defect's, lie 2.83, 2.93, 3.34, 3.30 eV apart in the cells. It puts the six levels on each side of the gap 0.81 eV further apart, on average, than r²SCAN does.", "Tauc's line is fitted to the cells' mean r²SCAN spectrum of independent electrons, raised by that much, where α is 30,000 to 200,000 cm⁻¹. α first reaches 10,000 cm⁻¹ at 3.40 eV and 100,000 cm⁻¹ at 4.20 eV.", "The cells' own indices are 2.262, 2.268, 2.276, 2.249, and those cells' mean density is 5.384 g/cm³."]}, "run_times": ["melt and quench on the learned potential PET-MAD-S 1.6 (with VASP's single points, to correct its pressure), 6 runs (96 to 103 atoms): 5,453 to 6,613 s each on 4 vCPUs (AMD EPYC).", "r²SCAN+rVV10 relaxation in VASP, 6 runs (96 to 103 atoms): 786 to 2,583 s each on 16 vCPUs (AMD EPYC, Intel Xeon).", "r²SCAN response to a field in VASP, 4 runs (96 to 103 atoms): 2,902 to 6,145 s each on 16 vCPUs (AMD EPYC).", "r²SCAN+rVV10 force constants in VASP, 4 runs (96 to 103 atoms): 1,264 to 1,486 s each on 16 vCPUs (AMD EPYC, Intel Xeon).", "r²SCAN+rVV10 elastic constants in VASP, 6 runs (96 to 103 atoms): 1,533 to 5,117 s each on 16 vCPUs (AMD EPYC, Intel Xeon).", "HSE06 levels in VASP, 4 runs (96 to 103 atoms): 490 to 674 s each on 16 vCPUs (AMD EPYC).", "r²SCAN optical spectrum in VASP, 4 runs (96 to 103 atoms): 1,104 to 2,170 s each on 16 vCPUs (AMD EPYC)."]}